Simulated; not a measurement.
{"formula": "Ag2ZnO4", "space_group": "I4_1/a", "property": "spin–orbit splittings at the band edges", "method": {"name": "r²SCAN with spin–orbit coupling", "program": "dft", "known_error": "In our tests on 11 semiconductors with no atom heavier than tellurium, r²SCAN's split-off energies were typically 5% under the measured ones (in Carrier and Wei, arXiv:cond-mat/0403409), while its gaps are usually too narrow, and its spin splittings have had only one test against measurement (Sakano et al., arXiv:1205.3005)."}, "notes": ["The bands, and so the gap, were made self-consistent with spin–orbit coupling, with no atom moved.", "The crystal has an inversion, which with time reversal keeps every level twofold, so no band's spins are split.", "Coordinates of k are in the reciprocal axes of the conventional cell.", "The remaining notes are on the crystal's structure and ground state.", "The gap of an oxide of Zn, Cd, In or tetravalent Sn in r²SCAN is often half the real one."], "values": {"r²SCAN_gap_without_the_coupling_eV": 1.05, "r²SCAN_gap_with_the_coupling_eV": 1.05, "valence_top_at": "near k = (0.63, 0.08, 0.04)", "conduction_bottom_at": "near k = (0.4, 0.08, 0.44)", "valence_spin_splitting_meV": 0, "valence_spin_splitting_coefficient_α_eV_Å": 0, "conduction_spin_splitting_meV": 0, "conduction_spin_splitting_coefficient_α_eV_Å": 0}, "structure": {"origin_choice": 2, "cell": {"a": 5.584, "c": 10.382}, "sites": [["Ag", "8c", 0, 0, 0], ["Zn", "4b", 0, 0.25, 0.625], ["O", "16f", 0.1885, 0.0622, 0.8381]], "relaxed_in": "r²SCAN", "starting_structure": "a guess, made by putting other elements into a structure that a learned potential had relaxed, and scaling its cell"}, "ground_state": {"method": "r²SCAN", "program": "dft", "energy_above_hull_meV_per_atom": 115, "magnetic_order": "none"}, "notes_on_the_results": {"notes": ["Without the coupling, neither edge is a threefold level that lies clear of the other bands, so no split-off energy is given."]}, "run_times": {"this_property": ["r²SCAN+SOC single point with band energies (14 atoms, 4×4×4 k-mesh, with a search for the band edges over many further k-points): 8 s on 16 vCPUs (AMD EPYC)."]}}